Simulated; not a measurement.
{"formula": "Hf5ZrN3", "space_group": "C2/m", "property": "Bader charges", "method": {"name": "r²SCAN, with Bader's analysis of the density", "program": "our DFT code", "known_error": "In our tests on over 100 crystals, our DFT code's and VASP's mean charges of an element differed by 0.01 e in the median, and by about 0.3 e at most, in perchlorates, where our DFT code's match a calculation with all the electrons."}, "notes": ["A Bader charge is not an oxidation state: in a salt it's usually smaller, and in an alloy it also counts how the atoms share the space.", "Our own script averages the atoms' charges, and gives any maximum of the density on a bond between two like atoms of a non-metal or metalloid to those atoms.", "Electrons between the atoms, as in an electride, count as an atom's unless the density has a maximum there.", "The values leave out spin–orbit coupling."], "structure": {"cell": {"a": 9.995, "b": 7.527, "c": 8.25, "beta": 116.04}, "sites": [["Hf", "4g", 0, 0.2957, 0], ["Hf", "4i", 0.2355, 0, 0.0314], ["Hf", "4i", 0.4315, 0, 0.6362], ["Hf", "8j", 0.1663, 0.2041, 0.6673], ["Zr", "4i", 0.0991, 0, 0.3035], ["N", "2a", 0, 0, 0], ["N", "2c", 0, 0, 0.5], ["N", "4i", 0.333, 0, 0.8335], ["N", "4i", 0.3362, 0, 0.3339]], "relaxed_in": "r²SCAN", "starting_structure": "a calculated one from the Alexandria database"}, "values": {"mean_charges_e": {"Hf": 0.97, "Zr": 1.2, "N": -2.02}, "mean_basin_volumes_Å3": {"Hf": 17.6, "Zr": 15.9, "N": 11.9}}, "ground_state": {"method": "r²SCAN", "program": "our DFT code", "energy_above_hull_meV_per_atom": 12, "magnetic_order": "none"}, "run_times": {"this_property": ["Our DFT code, r²SCAN single point with Bader charges (18 atoms, 320 k-points): 36 s on 16 vCPUs (AMD EPYC)."]}}